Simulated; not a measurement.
{"formula": "Hf4Mo2Ga3C3", "space_group": "C2/c", "property": "plasma frequency and Fermi velocity", "method": {"name": "r²SCAN", "program": "The DFT code and BoltzTraP2 26.3.1", "known_error": "In our tests on 28 metals, its plasma frequencies missed the measured ones by 13% in the median and were mostly too high, most of all in the magnets Fe and FeSn, at 1.7 and 2.6 times the measured."}, "notes": ["BoltzTraP2 interpolated the bands from 1214 irreducible k-points. The sums over the Fermi surface are at 300 K, without spin–orbit coupling. The plasma frequency is Drude's, unscreened. All electrons are taken to have one mean free path λ, which isn't calculated. Correlations that make electrons heavier are left out."], "structure": {"cell": {"a": 9.552, "b": 5.53, "c": 13.885, "beta": 103.25}, "sites": [["Hf", "8f", 0.1151, 0.0809, 0.0962], ["Hf", "8f", 0.2169, 0.0853, 0.4038], ["Mo", "8f", 0.0595, 0.4144, 0.9191], ["Ga", "4e", 0, 0.8681, 0.25], ["Ga", "8f", 0.1431, 0.442, 0.2492], ["C", "4c", 0.25, 0.25, 0], ["C", "8f", 0.0832, 0.2502, 0.5]], "relaxed_in": "r²SCAN", "starting_structure": "a calculated one from the Open Quantum Materials Database"}, "values": {"plasma_frequency_eV": 2.53, "rms_fermi_velocity_1e5_m_per_s": 3.73, "resistivity_times_mean_free_path_1e-16_ohm_m2": 30.4, "lowest_plasma_frequency_eV": 1.82, "highest_plasma_frequency_eV": 3.1, "resistivity_times_mean_free_path_along_best_axis_1e-16_ohm_m2": 21.2, "resistivity_times_mean_free_path_along_worst_axis_1e-16_ohm_m2": 52.1}, "ground_state": {"method": "r²SCAN", "program": "dft", "energy_above_hull_meV_per_atom": 50, "magnetic_order": "none"}, "notes_on_the_results": {"notes": ["The plasma frequency is 3.10 eV at 4° from a, 2.50 along b and 1.82 at 4° from the normal to the ab plane, with a root mean square of 2.53. On their own k-mesh, these sums have 0.26 states per eV and atom at the Fermi level.", "The resistivity times λ is 21.2 × 10⁻¹⁶ Ω m² at 2° from a, 30.9 along b and 52.1 at 2° from the normal to the ab plane, with a harmonic mean of 30.4."]}, "run_times": {"this_property": ["r²SCAN single point with band energies, 8 runs (24 atoms, 144 k-points): from 17 s (bands at 70 k-points) to 2.9 min (bands at 320 k-points) on 16 vCPUs, summing to 9.3 min.", "BoltzTraP2, band interpolation and Boltzmann transport, 4 runs (24 atoms, 7 bands): from 2 s (70 irreducible k-points) to 8 s (1,214 irreducible k-points) on 4 vCPUs, summing to 15 s.", "Together these used 2.5 vCPU-hours."]}}